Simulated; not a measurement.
{"formula": "Rb2TlCd2Br7", "space_group": "I4/mmm", "property": "refractive index and optical absorption", "method": {"name": "r²SCAN+rVV10 by independent particles, moved to HSE06's gap, without excitons, local fields, phonons or spin–orbit coupling", "program": "dft", "known_error": "In our tests on 54 crystals with direct gaps over 1.2 eV, it missed the refractive index measured below the gap by 3% on average, while Abbe numbers were about a quarter too high, and absorption near the edge was often only half the measured."}, "notes": ["If p, d or f levels of Tl form a band edge, spin–orbit coupling mixes them, which can shrink the spread between polarisations.", "The onsets share the error of HSE06's gap. In our tests on 31 oxides and halides of Zn, Cd, Ga, In, Ge, Sn or Sb, HSE06's gap was nearly always narrower than the measured one, by 0.55 eV on average.", "In our tests on five halides of Tl or Pb, HSE06's gap with the coupling was 0.4 to 1.0 eV narrower than the measured one.", "The remaining notes are on the crystal's structure and ground state.", "Without spin–orbit coupling, the gap in r²SCAN+rVV10 of a halide of Tl or Pb is typically about 10% too narrow."], "caution": "Some of these results are doubtful; see the notes after them.", "structure": {"cell": {"a": 5.44, "c": 27.378}, "sites": [["Rb", "4e", 0, 0, 0.1774], ["Tl", "2a", 0, 0, 0], ["Cd", "4e", 0, 0, 0.3986], ["Br", "2b", 0, 0, 0.5], ["Br", "4e", 0, 0, 0.3007], ["Br", "8g", 0, 0.5, 0.0928]], "relaxed_in": "r²SCAN+rVV10", "starting_structure": "a calculated one from the Alexandria database"}, "values": {"refractive_index_at_long_wavelengths": 1.9, "electronic_permittivity": 3.6, "refractive_index_at_589_nm": 1.96, "birefringence_at_long_wavelengths": 0.002, "birefringence_at_589_nm": 0.001, "abbe_number": 19, "onset_of_direct_absorption_at_1_per_μm_eV": 3.32, "onset_above_band_gap_eV": 0.57, "onset_of_direct_absorption_at_10_per_μm_eV": 4.99, "direct_absorption_at_589_nm_per_μm": 0, "efficiency_of_an_ideal_solar_cell_0.5_μm_thick_by_direct_absorption_percent": 1.7}, "ground_state": {"method": "r²SCAN+rVV10", "program": "dft", "energy_above_hull_meV_per_atom": 52, "magnetic_order": "none"}, "notes_on_the_results": {"notes": ["Every transition is moved up by 0.59 eV, which makes the least direct gap 3.29 eV, as in HSE06. The band gap in HSE06 is 2.75 eV, and without phonons nothing is absorbed between the two.", "The transition across r²SCAN+rVV10's least direct gap, at Γ, is allowed: its Kane energy 2|p|²/m is 1.86 eV, as a mean over polarisations (2.8 across c and 0.00 along c). That is summed over the 2 transitions within about 0.03 eV of the lowest. Another strong transition lies only 0.14 eV higher, and isn't counted.", "Some polarisation reaches 1 per μm at 3.31 eV, and at 3.42 eV all of them do, a spread of 0.12 eV. By axis, it is first reached at 3.31 eV across c and 3.42 eV along c.", "Up to 10 eV, the mean ε₂, smoothed by 0.1 eV, has 5 peaks, of which the lowest in energy and the most prominent are 0.76 at 3.9 eV, 5.0 at 7.0 eV, 3.1 at 8.2 eV and 4.0 at 9.6 eV.", "Sunlight (AM1.5G) offers 3.5 mA/cm² above the band gap of 2.75 eV, of which a film 500 nm thick on a mirror, with no reflection at its front, absorbs 0.8 by direct transitions. With only the radiative loss of a perfect absorber with that gap, a film's efficiency would be 1.7%. With so indirect a gap a real film also absorbs with a phonon's help, as silicon does, and could be far more efficient.", "Spin–orbit coupling, which is left out, narrows the least direct gap by 0.16 eV, and may move the onsets by as much."]}, "run_times": {"this_property": ["HSE06 single point with band energies (12 atoms, 25 k-points, bands at 6 k-points): 19 s on 16 vCPUs (Intel Xeon).", "r²SCAN+rVV10 single point with independent-particle optics (12 atoms, 49 k-points, 130 bands, k·p interpolation between the k-points): 44 s on 4 vCPUs (Intel Xeon).", "r²SCAN+rVV10 single point with independent-particle optics (12 atoms, 49 k-points, 1 k-point for the optics, 29 empty bands): 41 s on 4 vCPUs (Intel Xeon).", "Together these used 11 vCPU-minutes."]}}